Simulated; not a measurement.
{"formula": "WMo14Al", "space_group": "P4/mmm", "property": "relaxed structure and formation energy", "method": {"name": "r²SCAN", "program": "dft", "known_error": "On alloys and other crystals with few anions or none in our tests, it missed measured formation enthalpies by 0.05 eV per atom and volumes by 1.5% on average. Its competing phases and elements may have used any of our builds. Put on one zero, their energies agreed within 0.13 meV per atom in nine of ten, but about one magnetic run in fifty ended in another state."}, "notes": ["A learned potential took the relaxation's first steps, and DFT finished it. No distortion of lower symmetry was looked for, except any that an order of spins or orbitals brings, so the crystal may be unstable against one.", "The values with spin–orbit coupling rest on a further run, with no atom moved. All the others leave it out.", "The hull is built from a list of measured and predicted phases of these elements, in the same method. Most of those were relaxed by a learned potential and then loosely by DFT, which in a few left the potential's cell as it was.", "In our tests the cohesive energies of 22 transition metals missed by 0.4 eV per atom on average, and a compound carries its elements' errors in proportion.", "The states at the Fermi level are averaged over about 0.1 eV.", "A label such as Mo1 counts that element's sites, in the structure's order.", "The formation energy is relative to bcc W, bcc Mo and fcc Al.", "Our list of phases has no other structure of this formula, so none was compared."], "values": {"formation_energy_eV_per_atom": -0.023, "energy_above_hull_meV_per_atom": 42, "cohesive_energy_eV_per_atom": 5.67, "band_gap_eV": 0.0, "states_at_fermi_level_per_eV_per_atom": 0.48, "unenhanced_sommerfeld_coefficient_mJ_per_K2_per_mol_of_atoms": 1.13, "density_g_per_cm3": 10.35, "volume_Å3_per_atom": 15.58, "magnetic_order": "none", "formation_energy_with_spin_orbit_eV_per_atom": -0.021, "band_gap_with_spin_orbit_eV": 0.0, "states_at_fermi_level_with_spin_orbit_per_eV_per_atom": 0.49, "dimensions_of_bonding": 3, "is_polar": false, "nearest_neighbours_Å": {"Mo–Mo": 2.7, "W–Mo": 2.72, "Mo–Al": 2.75}, "neighbours": {"W": "14 Mo (8 at 2.72 and 6 at 3.15 Å)", "Mo1": "12 Mo (8 at 2.70 and 4 at 3.15 Å) and 2 W at 3.15 Å", "Mo2": "12 Mo (8 at 2.73 and 4 at 3.15 Å) and 2 Al at 3.15 Å", "Mo3": "14 Mo (8 at 2.72 and 6 at 3.15 Å)", "Mo4": "10 Mo (8 at 2.73 and 2 at 3.15 Å), 2 W at 3.15 Å and 2 Al at 3.15 Å", "Mo5": "12 Mo (6 at 2.70 to 2.73 and 6 at 3.12 to 3.18 Å), 1 W at 2.72 Å and 1 Al at 2.75 Å", "Al": "14 Mo (8 at 2.75 and 6 at 3.15 Å)"}, "lowest_mixture_of_other_formulas": [{"formula": "Mo", "share_of_atoms": 0.625}, {"formula": "Mo3Al", "space_group": "Pm-3n", "share_of_atoms": 0.25, "formation_energy_eV_per_atom": -0.257, "structure_is_from": "the Materials Project"}, {"formula": "WMo", "space_group": "Pm-3m", "share_of_atoms": 0.125, "formation_energy_eV_per_atom": -0.008, "structure_is_from": "OQMD"}], "energy_above_that_mixture_meV_per_atom": 42}, "structure": {"cell": {"a": 6.291, "c": 6.297}, "sites": [["W", "1a", 0, 0, 0], ["Mo", "1b", 0, 0, 0.5], ["Mo", "1d", 0.5, 0.5, 0.5], ["Mo", "2e", 0, 0.5, 0.5], ["Mo", "2f", 0, 0.5, 0], ["Mo", "8r", 0.2483, 0.2483, 0.2522], ["Al", "1c", 0.5, 0.5, 0]], "relaxed_in": "r²SCAN", "before_relaxation": {"source": "a calculated one from the Alexandria database", "space_group": "P4/mmm", "cell": {"a": 6.323, "c": 6.323}, "sites": [["W", "1a", 0, 0, 0], ["Mo", "1b", 0, 0, 0.5], ["Mo", "1d", 0.5, 0.5, 0.5], ["Mo", "2e", 0, 0.5, 0.5], ["Mo", "2f", 0, 0.5, 0], ["Mo", "8r", 0.2484, 0.2484, 0.2519], ["Al", "1c", 0.5, 0.5, 0]]}}, "notes_on_the_results": {"notes": ["No lower state came from starting with parallel spins."]}, "run_times": {"relaxation_and_ground_state": ["The learned potential PET-MAD, first guess at the structure, which DFT may not use (16 atoms): 10 s on 4 vCPUs (AMD EPYC).", "r²SCAN single point, 4 runs (16 atoms): from 10 s (128 k-points, light settings) to 33 s (128 k-points, spin-polarised, light settings) on 4 vCPUs (Intel Xeon), summing to 87 s.", "r²SCAN single point (16 atoms, 864 k-points): 18 s on 16 vCPUs (Intel Xeon).", "r²SCAN relaxation (16 atoms, 150 k-points, 5 steps): 8 s on 16 vCPUs (AMD EPYC).", "r²SCAN single point with band energies (16 atoms, 200 k-points, bands at 100 k-points): 11 s on 16 vCPUs (AMD EPYC).", "r²SCAN single point with density of states (16 atoms, 5×5×5 k-mesh, 10×10×10 k-mesh for the density of states): 17 s on 16 vCPUs (Intel Xeon).", "r²SCAN+SOC single point with density of states (16 atoms, 5×5×5 k-mesh, 10×10×10 k-mesh for the density of states): 62 s on 16 vCPUs (Intel Xeon).", "Together these used 37 vCPU-minutes."]}}